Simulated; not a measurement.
{"formula": "NaSrInF6", "space_group": "P-31c", "property": "refractive index and optical absorption", "method": {"name": "r²SCAN by independent particles, moved to HSE06's gap, without excitons, local fields, phonons or spin–orbit coupling", "program": "dft", "known_error": "In our tests on 54 crystals with direct gaps over 1.2 eV, it missed the refractive index measured below the gap by 3% on average, while Abbe numbers were about a quarter too high, and absorption near the edge was often only half the measured."}, "notes": ["The onsets rest on HSE06's gap, which is too narrow in such halides, and leave out excitons, which lower a real edge and so take back part of that error. In our tests on five, that gap lay from 1.5 eV under the measured edge of absorption to 0.3 above it.", "The remaining notes are on the crystal's structure and ground state.", "The gap of a halide in r²SCAN is typically 25 to 35% too narrow, by our tests."], "values": {"refractive_index_at_long_wavelengths": 1.41, "electronic_permittivity": 1.98, "refractive_index_at_589_nm": 1.41, "refractive_index_at_589_nm_by_polarisation": {"across c": 1.42, "along c": 1.41}, "birefringence_at_long_wavelengths": 0.008, "birefringence_at_589_nm": 0.009, "abbe_number": 89, "onset_of_direct_absorption_at_1_per_μm_eV": 7.92, "onset_above_band_gap_eV": 0.14, "onset_of_direct_absorption_at_10_per_μm_eV": 8.36, "direct_absorption_at_589_nm_per_μm": 0, "efficiency_of_an_ideal_solar_cell_0.5_μm_thick_by_direct_absorption_percent": 0.0}, "structure": {"cell": {"a": 5.674, "c": 10.27}, "sites": [["Na", "2c", "1/3", "2/3", 0.25], ["Sr", "2b", 0, 0, 0], ["In", "2d", "2/3", "1/3", 0.25], ["F", "12i", 0.026, 0.3627, 0.6379]], "relaxed_in": "r²SCAN", "starting_structure": "a calculated one from the Alexandria database"}, "ground_state": {"method": "r²SCAN", "program": "dft", "energy_above_hull_meV_per_atom": 32, "magnetic_order": "none"}, "notes_on_the_results": {"notes": ["Every transition is moved up by 1.36 eV, which makes the least direct gap 7.79 eV, as in HSE06. That is also its band gap.", "The transition across r²SCAN's least direct gap, at Γ, is weak: its Kane energy 2|p|²/m is 0.06 eV, as a mean over polarisations (0.09 across c and 0.00 along c). That is summed over the 2 transitions within about 0.03 eV of the lowest. The first transition at that point whose mean Kane energy is 1 eV or more lies 0.08 eV higher.", "Some polarisation reaches 1 per μm at 7.87 eV, and at 8.05 eV all of them do, a spread of 0.18 eV. By axis, it is first reached at 8.05 eV across c and 7.87 eV along c.", "Up to 15 eV, the mean ε₂, smoothed by 0.1 eV, has peaks of 1.3 at 9.8 eV, 1.4 at 11.2 eV, 1.8 at 12.4 eV and 1.8 at 13.4 eV."]}, "run_times": {"this_property": ["HSE06 single point with band energies (18 atoms, 32 k-points, bands at 2 k-points): 37 s on 16 vCPUs (Intel Xeon).", "r²SCAN single point with independent-particle optics (18 atoms, 75 k-points, 148 bands, k·p interpolation between the k-points): 2.1 min on 4 vCPUs (Intel Xeon).", "r²SCAN single point with independent-particle optics (18 atoms, 75 k-points, 1 k-point for the optics, 50 empty bands): 26 s on 4 vCPUs (Intel Xeon).", "Together these used 20 vCPU-minutes."]}}